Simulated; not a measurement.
{"series": "CH3N(C)CH2CNCH* → CH3N(C)CH2CNC* + H*, on the clean faces of conductors", "what_changes": "the face", "about": "These values are gathered from the members' own records, and the series may have further members that aren't given here. A pair of members is compared in the methods that have both. The methods disagree on it if two put it in opposite orders, each by more than any stated margin, and it's otherwise too close to tell if one is within that margin. Signs are counted likewise. A percentage is null where the mean size is within the margin. Agreement between methods doesn't show that they're right.", "quantities": [{"quantity": "the reaction's energy, in eV", "methods_and_checks": ["Plane-wave PAW DFT. rev-vdW-DF2 made the structures and vibrations, from starts that learned potentials proposed, and r²SCAN+rVV10, optB88-vdW and RPBE are single points on those structures. optB88-vdW is close kin to rev-vdW-DF2, so their agreement shows little, and RPBE has no dispersion, so it binds large fragments too weakly. A star marks what is adsorbed. Each fragment is alone in its cell on a clean face, where a film that grows is crowded and rough. Energies are electronic, with no zero-point energy unless they say so. Against 9 binding energies of H, O and small molecules on Ru, Rh and Ir, derived from measurements, the mean absolute error was 0.33 eV (29% of the mean size) in rev-vdW-DF2, 0.49 (43%) in r²SCAN+rVV10, 0.33 (29%) in optB88-vdW and 0.29 (25%) in RPBE. In rev-vdW-DF2, all of them were too strong. RPBE's error is mostly that of NH₃ and two alkanes, which it binds too weakly or not at all. In rev-vdW-DF2, 7 differences between them of over 0.2 eV (0.61 on average) were 25% off, and 100% had the right sign. So rev-vdW-DF2 missed our pass mark (0.2 eV and 25%, with differences under 50% off and 85% right in sign). Trends between faces are barely tested. No measured case had a halogen, a precursor or a large ligand, or was on Mo or a compound."], "members": [{"member": "Co(0001)", "note": "CH3N(C)CH2CNCH* changes the cell's moment by -3.9 μB in rev-vdW-DF2, but by -1.9 in r²SCAN+rVV10, so their magnetic states may differ. CH3N(C)CH2CNC* changes the cell's moment by -4.5 μB in rev-vdW-DF2, but by -2.3 in r²SCAN+rVV10, so their magnetic states may differ.", "rev-vdW-DF2": -0.26, "r²SCAN+rVV10": -0.15, "optB88-vdW": -0.25, "RPBE": -0.24}, {"member": "Ni(111)", "rev-vdW-DF2": -0.22, "r²SCAN+rVV10": -0.2, "optB88-vdW": -0.18, "RPBE": -0.15}], "agreement": {"margin": 0.05, "all methods but RPBE": {"on_each_member's_sign": {"agree": 2, "disagree": 0}, "on_each_pair's_order": {"agree": 0, "disagree": 0, "too_close_to_tell": 1}}, "all methods": {"on_each_member's_sign": {"agree": 2, "disagree": 0}, "on_each_pair's_order": {"agree": 0, "disagree": 0, "too_close_to_tell": 1}}, "r²SCAN+rVV10 against rev-vdW-DF2": {"on_each_member's_sign": {"agree": 2, "disagree": 0}, "on_each_pair's_order": {"agree": 0, "disagree": 0, "too_close_to_tell": 1}, "mean_difference": 0.065, "mean_absolute_difference_as_percent_of_the_mean_size": 27.1, "mean_absolute_difference_in_changes_between_members_as_percent_of_their_mean_size": null}, "optB88-vdW against rev-vdW-DF2": {"on_each_member's_sign": {"agree": 2, "disagree": 0}, "on_each_pair's_order": {"agree": 0, "disagree": 0, "too_close_to_tell": 1}, "mean_difference": 0.025, "mean_absolute_difference_as_percent_of_the_mean_size": 10.4, "mean_absolute_difference_in_changes_between_members_as_percent_of_their_mean_size": null}, "RPBE against rev-vdW-DF2": {"on_each_member's_sign": {"agree": 2, "disagree": 0}, "on_each_pair's_order": {"agree": 0, "disagree": 0, "too_close_to_tell": 1}, "mean_difference": 0.045, "mean_absolute_difference_as_percent_of_the_mean_size": 18.8, "mean_absolute_difference_in_changes_between_members_as_percent_of_their_mean_size": null}}}, {"quantity": "the barrier, as the rise from the reactants to the highest of them, the top and the products, in eV", "methods_and_checks": ["Plane-wave PAW DFT. rev-vdW-DF2 made the structures and vibrations, from starts that learned potentials proposed, and r²SCAN+rVV10, optB88-vdW and RPBE are single points on those structures. optB88-vdW is close kin to rev-vdW-DF2, so their agreement shows little, and RPBE has no dispersion, so it binds large fragments too weakly. A star marks what is adsorbed. Each fragment is alone in its cell on a clean face, where a film that grows is crowded and rough. Energies are electronic, with no zero-point energy unless they say so. Against 15 barriers of small molecules on Ru, Rh, Ir and NiAl, derived from measurements (three are those of functionals that match molecular beams, one of them RPBE), the mean absolute error was 0.41 eV (46% of the mean size) in rev-vdW-DF2, 0.50 (55%) in r²SCAN+rVV10, 0.35 (39%) in optB88-vdW and 0.16 (18%) in RPBE. On average rev-vdW-DF2 put the 7 from the gas 0.56 eV (77%) too low, the 5 splittings on the surface 0.29 eV (31%) too low and the 3 recombinations 0.28 eV (22%) too high. In rev-vdW-DF2, 29 differences between them of over 0.2 eV (0.87 on average) were 58% off, and 86% had the right sign. So rev-vdW-DF2 missed our pass mark (0.2 eV and 25%, with differences under 50% off and 85% right in sign). RPBE met it. Trends between faces are barely tested. No measured case had a halogen, a precursor or a large ligand, or was on Mo or a silicide."], "members": [{"member": "Co(0001)", "note": "CH3N(C)CH2CNCH* changes the cell's moment by -3.9 μB in rev-vdW-DF2, but by -1.9 in r²SCAN+rVV10, so their magnetic states may differ. CH3N(C)CH2CNC* changes the cell's moment by -4.5 μB in rev-vdW-DF2, but by -2.3 in r²SCAN+rVV10, so their magnetic states may differ. The top changes the cell's moment by -4.8 μB in rev-vdW-DF2, but by -2.4 in r²SCAN+rVV10, so their magnetic states may differ.", "rev-vdW-DF2": 0.27, "r²SCAN+rVV10": 0.48, "optB88-vdW": 0.29, "RPBE": 0.29}, {"member": "Ni(111)", "rev-vdW-DF2": 0.49, "r²SCAN+rVV10": 0.49, "optB88-vdW": 0.54, "RPBE": 0.56}], "agreement": {"margin": 0.05, "all methods but RPBE": {"on_each_member's_sign": {"agree": 2, "disagree": 0}, "on_each_pair's_order": {"agree": 0, "disagree": 0, "too_close_to_tell": 1}}, "all methods": {"on_each_member's_sign": {"agree": 2, "disagree": 0}, "on_each_pair's_order": {"agree": 0, "disagree": 0, "too_close_to_tell": 1}}, "r²SCAN+rVV10 against rev-vdW-DF2": {"on_each_member's_sign": {"agree": 2, "disagree": 0}, "on_each_pair's_order": {"agree": 0, "disagree": 0, "too_close_to_tell": 1}, "mean_difference": 0.105, "mean_absolute_difference_as_percent_of_the_mean_size": 27.6, "mean_absolute_difference_in_changes_between_members_as_percent_of_their_mean_size": 95.5}, "optB88-vdW against rev-vdW-DF2": {"on_each_member's_sign": {"agree": 2, "disagree": 0}, "on_each_pair's_order": {"agree": 1, "disagree": 0}, "mean_difference": 0.035, "mean_absolute_difference_as_percent_of_the_mean_size": 9.2, "mean_absolute_difference_in_changes_between_members_as_percent_of_their_mean_size": 13.6}, "RPBE against rev-vdW-DF2": {"on_each_member's_sign": {"agree": 2, "disagree": 0}, "on_each_pair's_order": {"agree": 1, "disagree": 0}, "mean_difference": 0.045, "mean_absolute_difference_as_percent_of_the_mean_size": 11.8, "mean_absolute_difference_in_changes_between_members_as_percent_of_their_mean_size": 22.7}}}]}